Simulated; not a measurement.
{"formula": "Sc4MgRh5", "space_group": "P4/mmm", "property": "orbital make-up of the electronic states", "method": {"name": "r²SCAN, with Löwdin's projections of the states", "program": "our DFT code", "known_error": "In our tests on 61 crystals, our DFT code and VASP agreed within 0.05 eV on a centre and 1 point on a share nine times in ten, but another choice of orbitals often changes a share by 10 to 60% of itself, and typically moves a centre by 0.1 eV, or by 0.3 for an early metal's d and 0.7 for a metal's p."}, "notes": ["Our DFT code projects the states on free atoms' orbitals, made orthogonal by Löwdin's method, and our own script averages over energy, so counts and shares are approximate.", "A shell's centre is the mean energy of the middle 80% of its filled states, over all its element's atoms, and its marks are the means around their 10% and 90% points. Its count includes its share of the bonds, so a formally empty shell has one too.", "Energies are from the Fermi level, and states are counted down to −12 eV, or −17 for Sc 3d. A shell may have gaps between its marks, so its centre is a mean and needn't be a level. Weight in a distant band can pull a mark far out, and the centre too.", "Densities of states are of both spins, and are converged to about 5%, except beside narrow peaks and in dips. Those at the Fermi level are averaged over about 0.1 eV, so beside a steep edge they take in its tail.", "The rest of the states lies in shells that aren't named, such as most elements' outer s, or in no orbital, as between the atoms. Most metals' empty p shells aren't projected on, so their neighbours' counts and shares take in part of that weight.", "The d shell of Sc is wide enough to take in part of the neighbours' states, so its weight in the filled states and at the Fermi level can be too high."], "values": {"filled_shells": {"Sc 3d": {"electrons_per_atom": 1.8, "centre_eV": -2.52, "lower_mark_eV": -4.0, "upper_mark_eV": -0.6}, "Rh 4d": {"electrons_per_atom": 8.5, "centre_eV": -2.6, "lower_mark_eV": -3.9, "upper_mark_eV": -1.4}}, "states_at_the_fermi_level_per_eV_per_atom": 0.26, "mean_states_per_eV_per_atom_in_ranges_from_the_fermi_level": {"−1.5 to 0 eV": 0.58, "−0.3 to 0 eV": 0.3, "0 to 0.3 eV": 0.23, "0 to 1.5 eV": 0.5}, "shares_at_the_fermi_level_percent": {"Sc 3d": 36, "Rh 4d": 29, "the rest": 35}, "states_at_the_fermi_level_per_eV_per_atom_of_its_element": {"Sc 3d": 0.24, "Rh 4d": 0.15}}, "structure": {"cell": {"a": 3.192, "c": 15.858}, "sites": [["Sc", "2g", 0, 0, 0.1933], ["Sc", "2g", 0, 0, 0.3978], ["Mg", "1a", 0, 0, 0], ["Rh", "1d", 0.5, 0.5, 0.5], ["Rh", "2h", 0.5, 0.5, 0.0981], ["Rh", "2h", 0.5, 0.5, 0.2982]], "relaxed_in": "r²SCAN", "starting_structure": "a calculated one from the Open Quantum Materials Database"}, "ground_state": {"method": "r²SCAN", "program": "our DFT code", "energy_above_hull_meV_per_atom": 9, "magnetic_order": "none"}, "notes_on_the_results": {"notes": ["Within 1.5 eV of the Fermi level the density of states, per eV and atom and averaged over about 0.1 eV, is highest (1.39) at the lower end of that range. Within 1.5 eV of the Fermi level it is lowest (0.20) at +0.25 eV."]}, "run_times": {"this_property": ["Our DFT code, r²SCAN single point with density of states (10 atoms, 363 k-points, 2,205-point k-mesh for the density of states): 16 s on 16 vCPUs (AMD EPYC)."]}}